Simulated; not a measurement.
{"formula": "BaMgIn2Ge", "space_group": "Imm2", "property": "plasma frequency and Fermi velocity", "method": {"name": "r²SCAN", "program": "The DFT code and BoltzTraP2 26.3.1", "known_error": "In our tests on 28 metals, its plasma frequencies missed the measured ones by 13% in the median and were mostly too high, most of all in the magnets Fe and FeSn, at 1.7 and 2.6 times the measured."}, "notes": ["BoltzTraP2 interpolated the bands from 4911 irreducible k-points. The sums over the Fermi surface are at 300 K, without spin–orbit coupling. The plasma frequency is Drude's, unscreened. All electrons are taken to have one mean free path λ, which isn't calculated. Correlations that make electrons heavier are left out."], "values": {"plasma_frequency_eV": 2.49, "rms_fermi_velocity_1e5_m_per_s": 5.01, "resistivity_times_mean_free_path_1e-16_ohm_m2": 42.7, "lowest_plasma_frequency_eV": 2.08, "highest_plasma_frequency_eV": 2.79, "resistivity_times_mean_free_path_along_best_axis_1e-16_ohm_m2": 35.1, "resistivity_times_mean_free_path_along_worst_axis_1e-16_ohm_m2": 54.3}, "structure": {"cell": {"a": 4.786, "b": 4.841, "c": 11.89}, "sites": [["Ba", "2a", 0, 0, 0], ["Mg", "2b", 0, 0.5, 0.239], ["In", "2a", 0, 0, 0.3808], ["In", "2b", 0, 0.5, 0.7431], ["Ge", "2a", 0, 0, 0.6101]], "relaxed_in": "r²SCAN", "starting_structure": "a calculated one from the Alexandria database"}, "ground_state": {"method": "r²SCAN", "program": "dft", "energy_above_hull_meV_per_atom": 60, "magnetic_order": "none"}, "notes_on_the_results": {"notes": ["The plasma frequency is 2.79 eV along b, 2.54 along a and 2.08 along c, with a root mean square of 2.49. On their own k-mesh, these sums have 0.26 states per eV and atom at the Fermi level.", "The resistivity times λ is 35.1 × 10⁻¹⁶ Ω m² along b, 42.8 along a and 54.3 along c, with a harmonic mean of 42.7."]}, "run_times": {"this_property": ["r²SCAN single point with band energies, 2 runs (5 atoms, 320 k-points): 19 s (bands at 98 k-points) and 33 s (bands at 258 k-points) on 4 vCPUs (AMD EPYC).", "r²SCAN single point with band energies, 8 runs (5 atoms, 320 k-points): from 13 s (bands at 320 k-points) to 34 s (bands at 2,455 k-points) on 16 vCPUs (AMD EPYC), summing to 2.7 min.", "BoltzTraP2, band interpolation and Boltzmann transport, 4 runs (5 atoms, 4 bands): from 5 s (98 irreducible k-points) to 17 s (1,734 irreducible k-points) on 4 vCPUs (AMD EPYC), summing to 35 s.", "BoltzTraP2, band interpolation and Boltzmann transport (5 atoms, 4 bands, 4,911 irreducible k-points): 76 s on 32 vCPUs (AMD EPYC).", "Together these used 90 vCPU-minutes."]}}